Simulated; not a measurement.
{"what": "Modifying a surface, as before an etch: added HCl, on β-Si₃N₄(10-10) with 4.5 NH₂ and 4.5 NH per nm²", "coverage": "2 HCl molecules in the cell, which is 1.5 per nm², or 1/3 for each (1×1) cell of the unreconstructed face", "series": "The coverage changes, through 1, 2, 4, 6 and 8 in the cell.", "method": "Plane-wave PAW DFT in our DFT code, with a smooth cutoff centred on 570 eV, a Γ-centred 2×2 mesh, a dipole correction, and Gaussian smearing of 0.02 eV, extrapolated to zero. Slabs and gases were relaxed in r²SCAN+rVV10. RPBE, rev-vdW-DF2 and HSE06 are single points on the r²SCAN+rVV10 structures and lattice, and of those only rev-vdW-DF2 has dispersion. The cell keeps the untreated lattice, so a modified layer can be strained. Energies have no zero-point, thermal or spin–orbit terms, and none is a barrier. Each slab's energy had a search for lower electronic states, spin-polarised ones included (a lighter one in HSE06). Each gas is the lowest of a few shapes, in each functional's own lowest spin, which needn't be the measured ground state.", "starting_surface": "H₃₀N₅₄Si₃₆, over 132.4 Å². The slab was cut from the bulk crystal, with six planes of Si. Its lowest layers are held at the bulk's places, and their cut bonds are capped with H. Its top was annealed with the learned potential PET-MAD-S 1.6, and r²SCAN+rVV10 then chose among several forms.", "search": "Basin hopping with short anneals, on the learned potentials PET-MAD-XS and PET-MAD-S (1.6), which have no spin, tried 4,454 structures, with the added atoms on the surface, in its bonds and beneath it. The lowest structures at a lower coverage (repeated at other sites), at a neighbouring coverage (after a further search) and with other added elements were also tried here, first on a learned potential. The structure shown was missed by this coverage's own search, and made by repeating a lower coverage's changes at other sites. The surface's own atoms could move, but none was added or lost. A structure didn't count if a molecule had come off (but for a hydride that hydrogen bonds hold), if two like added atoms had bonded, if one lay among the held atoms, or if it stood over 6 Å above the starting top. DFT calculated 17 of them and relaxed 11, with PET-MAD-S choosing the optimiser's steps. The lowest in this cell needn't be the real surface's form, nor one that it can reach.", "known_errors": "This surface's values haven't been checked against measurements. On elemental metals, r²SCAN+rVV10 overbound 14 measured adatoms by a mean 12% of their bonds (0.41 eV), and RPBE erred by 5%. Against nine measured enthalpies of reactions among main-group gases, the bare electronic energies were off by a mean 2% (0.16 eV) in r²SCAN+rVV10, 8% in RPBE, 5% in rev-vdW-DF2 and 2% in HSE06. Against four of tungsten's fluorides, which also lack spin–orbit coupling, r²SCAN+rVV10 overbound by a mean 7% (0.9 eV). Removal energies haven't been checked against measurements, and aren't etch rates. They can jump by several eV between coverages, with how well the hole heals. Of about 1,600 whose remaining atoms another calculation also reached, a fifth were over 10% lower with the rest in its lowest known form. RPBE's removal energies can be far below the others'. In one test each on Si, TiN and HfO₂, relaxing the slabs in RPBE at its own volume raised them by 1, 5 and 19% (up to 0.65 eV), which closed under a fifth of that difference. A second search, twice as hard and from another seed, ended over 0.05 eV a cell above or below the first in 3 of 78 plain overlayers, and in 33 of 76 rebuilt layers. Those 33 differed by a median 3% of the mean reaction energy (0.04 eV), and four by over 10%. On the same structures and one k-point, VASP differed from our DFT code by a mean 0.7% in both 173 reaction energies (0.01 eV) and 100 removal energies (0.03 eV).", "lowest_structure_in_r²SCAN+rVV10": "The added atoms lie on the surface, and break none of its back bonds. Still whole: 0 of the 2 HCl. Formed, and still on the surface: 2 NH₃ (2 bonded to an atom of the surface).", "reaction_energies_eV (negative is downhill)": [{"reaction": "HCl(g) → HCl(surface, split or whole)", "mean_from_the_starting_surface": {"r²SCAN+rVV10": -1.42, "RPBE": -0.91, "rev-vdW-DF2": -1.36, "HSE06": -1.18}, "methods_on_its_sign": "they agree", "mean_from_1_to_2_in_the_cell": {"r²SCAN+rVV10": -1.32, "RPBE": -0.82, "rev-vdW-DF2": -1.26, "HSE06": -1.09}}], "taking_off_an_atom": {"about": "The energy to take one atom of the surface into the gas, alone or with ligands from within 5 Å. PET-MAD-S ranked up to 12 unlike atoms that have enough within that reach, mostly with only their own and the nearest others, and DFT relaxed what the easiest of those left behind. That had no further search, so each value is an upper bound on its reaction's energy in this cell. A lone atom was taken from a modified site. Bonds and moves are net changes, since a like atom can drop into the hole. Only these products were tried.", "from_this_surface": [{"leaves_as": "NH₃(g)", "its_unpaired_electrons_in_r²SCAN+rVV10": 0, "energy_eV": {"r²SCAN+rVV10": 0.89, "RPBE": 0.41, "rev-vdW-DF2": 0.86, "HSE06": 0.68}, "methods_on_the_sign": "they agree", "bonds_cut": {"Si–N": 1}, "net_bonds_gained_by_the_rest": {"Si–Cl": 1}, "its_ligands": "It had 3 of its 3 ligands already.", "atoms_tried": 12, "largest_move_of_the_rest_Å": 3.13}]}, "the_modified_layer": {"about": "All in r²SCAN+rVV10, as means over each group. For the surface's own atoms, two numbers are the values before and after the modification. Bonds are judged by distance. A back bond joins two of the starting surface's atoms, other than H and terminal groups, and counts as broken once it's 25% longer or another atom has gone into it. ICOHP (more negative for a stronger covalent bond, and not a bond energy) and the bond order ICOBI come from our DFT code's own, still provisional projection, and compare only between bonds of the same elements. Bader's charges are left out where their basins are in doubt. Löwdin's depend on the projection, and show only trends.", "added_atoms": [{"atoms": "2 Cl, held by hydrogen bonds alone", "Bader_charge_e": -0.81, "Löwdin_charge_e": -0.69}, {"atoms": "2 H, bonded to 1 N", "height_over_those_Å": 0.32, "Bader_charge_e": 0.47, "Löwdin_charge_e": 0.34, "H–N": {"length_Å": 1.03, "ICOHP_eV": -8.59, "ICOBI": 0.78}}], "lowest_and_highest_added_atom_over_the_starting_top_Å": [-0.18, 0.12], "mean_distance_to_the_nearest_like_added_atom_Å": {"H": 7.6, "Cl": 7.6}, "the_surface's_atoms": [{"atoms": "2 N, bonded to 1 H of the added atoms", "rise_Å": 0.02, "Bader_charge_e": [-1.57, -1.49], "change_of_Löwdin_charge_e": 0.2}], "broken_back_bonds_in_the_cell": 0, "held_by_hydrogen_bonds_alone": {"Cl⁻": 2}}, "levels_eV": {"about": "The edges are the highest filled and lowest empty levels on the mesh, from the vacuum over the top face. The whole slab's are often states of its untreated back, so the upper half's take only levels with a third or more of their weight above about the starting slab's middle, and can jump by 1 eV or more as a level crosses that share. They are a thin slab's, which may be surface states, and aren't the bulk's ionisation energy or electron affinity.", "edges": {"r²SCAN+rVV10": {"before": {"whole_slab": [-4.79, -0.71], "upper_half": [-4.79, -0.71]}, "after": {"whole_slab": [-5.37, -1.39], "upper_half": [-5.37, -1.39]}}, "HSE06": {"before": {"whole_slab": [-5.43, -0.76], "upper_half": [-5.43, -0.76]}, "after": {"whole_slab": [-6.05, -1.36], "upper_half": [-6.05, -1.36]}}}, "rise_of_the_vacuum_level_over_the_held_atoms'_potential": {"r²SCAN+rVV10": 0.89, "RPBE": 0.9, "rev-vdW-DF2": 0.86, "HSE06": 0.91}}, "other_structures": {"others_that_r²SCAN+rVV10_relaxed_to_within_0.01_to_0.2_eV_a_cell": 5, "some_with_other_sites_or_bonds (which needn't be the next lowest)": [{"r²SCAN+rVV10_energy_above_this_one_eV_a_cell": 1.22, "added_atoms": "2 H bonded to 1 N; 1 Cl bonded to 1 Si; 1 Cl held by hydrogen bonds alone. Broken bonds of the surface's own: 1."}]}, "structure": {"about": "Relaxed in r²SCAN+rVV10, in Cartesian Å, and without its 60 deepest atoms.", "cell": [[11.558, 0.0, 0.0], [-1.572, 11.451, 0.0], [0.0, 0.0, 29.0]], "added": ["Cl 0.45 3.89 11.19", "Cl 5.45 9.61 11.19", "H 3.93 6.41 10.90", "H 10.49 0.69 10.90"], "others": ["H 6.08 5.68 11.17", "H -0.49 11.42 11.17", "H 1.69 9.59 11.16", "H 8.27 3.87 11.16", "H 6.93 2.92 10.94", "H 0.36 8.63 10.93", "H 2.58 7.50 10.93", "H 9.15 1.78 10.93", "H 4.16 8.08 10.90", "H 10.73 2.36 10.90", "H 10.16 10.07 10.89", "H 5.15 4.34 10.88", "N 3.52 7.30 10.57", "N 10.09 1.58 10.57", "N 7.82 3.20 10.54", "N 1.25 8.92 10.54", "N -1.14 10.98 10.54", "N 5.42 5.25 10.54", "H 1.66 3.42 9.27", "H 6.65 9.14 9.27", "H 9.14 6.99 9.27", "H 4.16 1.25 9.27", "H -0.10 4.95 9.27", "H 4.90 10.67 9.27", "Si 7.88 3.49 8.84", "Si 1.31 9.22 8.84", "Si -0.88 11.12 8.83", "Si 5.69 5.40 8.83", "Si 3.53 7.34 8.76", "Si 10.09 1.61 8.76", "N 0.77 10.80 8.40", "N 7.34 5.08 8.40", "N 5.15 6.97 8.36", "N 0.16 1.25 8.36", "N 2.95 8.90 8.36", "N 9.51 3.17 8.36", "N 4.77 10.97 8.30", "N -0.22 5.25 8.30", "N 6.95 9.07 8.30", "N 1.96 3.35 8.30", "N 4.16 1.44 8.28", "N 9.15 7.16 8.28", "N 9.02 0.40 8.18", "N 2.46 6.13 8.18", "N 6.83 2.32 8.15", "N 0.26 8.04 8.14", "N 9.64 9.94 8.13", "N 4.65 4.22 8.13", "Si 7.37 0.72 7.69", "Si 0.80 6.45 7.69", "Si 7.99 10.26 7.68", "Si 3.00 4.54 7.68", "Si 5.19 2.64 7.66", "Si 10.19 8.36 7.66", "Si 3.24 0.37 7.31", "Si 8.23 6.10 7.31", "Si 6.06 8.02 7.31", "Si 1.07 2.29 7.31", "Si 3.87 9.93 7.30", "Si 10.43 4.21 7.30"]}, "run_times": ["r²SCAN+rVV10 relaxation of the starting surface in our DFT code, with other functionals' single points (120 atoms): 302 s on 16 vCPUs (AMD EPYC).", "r²SCAN+rVV10 relaxations of a gas in our DFT code, with other functionals' single points, 2 runs (2 to 4 atoms): 56 to 291 s each on 8 vCPUs (AMD EPYC).", "relaxations with the treatment undone, on the learned potential PET-MAD-S (1.6): 79 s on 16 vCPUs (AMD EPYC 9755).", "HSE06 single points in our DFT code, from r²SCAN+rVV10's states, 2 runs (120 to 124 atoms): 30 to 71 s each on one H100.", "basin hopping on the learned potentials PET-MAD-XS and PET-MAD-S (1.6), 4 runs (124 atoms): 1,344 to 1,792 s each on 16 vCPUs (AMD EPYC, Intel Xeon).", "r²SCAN+rVV10 relaxations of a coverage's candidates in our DFT code, with other functionals' single points, 2 runs (124 atoms): 627 to 1,527 s each on 16 vCPUs (AMD EPYC, AMD EPYC 9755).", "relaxations with a learned potential, and not DFT, 3 runs (124 atoms): 2 to 4 s each on one shared H100.", "r²SCAN+rVV10 relaxations of the surfaces that products leave behind, in our DFT code, with other functionals' single points (120 atoms): 693 s on 16 vCPUs (AMD EPYC)."]}